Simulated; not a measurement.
{"formula": "PdCrF6", "space_group": "R-3", "property": "a calculation that gave no result", "of": {"calculation": "a fit to the energies of spin orders", "settings": {"transition": "Néel"}}, "method": {"name": "a fit to the energies of spin orders, for the crystal as relaxed in r²SCAN+U (U = 1 eV on Cr)", "program": "The DFT code for the ground state"}, "notes": ["The remaining notes are on the crystal's structure and ground state.", "r²SCAN+U can choose the wrong magnetic order, or give one to a crystal that really has none."], "caution": "The crystal's structure or ground state is in some doubt; see the notes after the results.", "structure": {"cell": {"a": 4.924, "c": 13.676}, "sites": [["Pd", "3a", 0, 0, 0], ["Cr", "3b", 0, 0, 0.5], ["F", "18f", 0.0211, 0.348, 0.0863]], "relaxed_in": "r²SCAN+U (U = 1 eV on Cr)", "starting_structure": "a calculated one from the Open Quantum Materials Database"}, "ground_state": {"method": "r²SCAN+U", "program": "dft", "energy_above_hull_meV_per_atom": 42, "magnetic_order": "antiferromagnetic"}, "notes_on_the_results": {"notes": ["The calculation in r²SCAN+U (U = 1 eV on Cr) gave no ordering temperature. The couplings were to be fitted to the energies of collinear orders. 15 runs were made, in cells of up to 32 atoms, of which 5 are left out, for moments that changed their sizes or directions. The k-meshes have 48 to 216 points. The order's distortion, which is averaged out of the structure, is left out of these runs too. It lowers the calculated order, so the model can understate that order's stability and its ordering temperature. That leaves too few to fix the couplings, so there are no values. Spins that turn over or change size with their order don't follow a Heisenberg model.", "The remaining notes are on the crystal's structure and ground state.", "In its magnetic order, a distortion strains the crystal by up to 2.7% and shifts atoms by up to 0.07 Å, which is averaged out in the structure that is given.", "The crystal has moments on Pd, which has no U, and in our tests on such compounds the gap in r²SCAN+U was typically a third of HSE06's."]}, "run_times": {"this_calculation": ["r²SCAN+U single point, 10 runs (spin-polarised): from 8 s (16 atoms, 96 k-points) to 24 s (32 atoms, 54 k-points) on 16 vCPUs (AMD EPYC), summing to 2.9 min.", "r²SCAN+U single point, 5 runs (spin-polarised): from 10 s (8 atoms, 6×6×6 k-mesh) to 18 s (16 atoms, 108 k-points) on 4 vCPUs (AMD EPYC), summing to 71 s.", "Together these used 51 vCPU-minutes."]}}